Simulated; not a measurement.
{"formula": "Y3BiO7", "space_group": "P-1", "property": "Seebeck coefficient against doping and temperature", "of": {"carriers": "holes"}, "method": {"name": "Boltzmann equation at a constant relaxation time, on r²SCAN's bands with spin–orbit coupling", "program": "The DFT code and BoltzTraP2 26.3.1"}, "notes": ["BoltzTraP2 interpolated the bands from 177 k-points that symmetry leaves distinct, and misses further points near the edges by about 1 meV.", "Each mass is that of one parabolic band with as many holes and the same conductivity or Seebeck coefficient.", "The values without an axis are for grains of all orientations side by side. In so low a symmetry the axes are the conductivity's principal ones, which are found anew at each doping and temperature.", "While one sign of carrier conducts, the coefficient depends on how the relaxation time changes with energy, and not on its length. The second set of values has scattering in proportion to the density of states, which in doped crystals missed measurements by more, nearly always falling short, and sometimes had the wrong sign.", "Doping only moves the Fermi level in the static crystal's bands, which is crude at 10²¹ per cm³. Phonon drag and polarons are left out, and whether the crystal can be so doped or so heated isn't calculated.", "The remaining notes are on the crystal's structure and ground state.", "The gap in r²SCAN is typically 20 to 30% too narrow, by our tests."], "caution": "Some of these results are doubtful; see the notes after them.", "values": {"net_doping_per_cm3": [1e+18, 1e+19, 1e+20, 1e+21], "seebeck_coefficient_microvolt_per_K": {"300 K": [682, 484, 289, 117], "600 K": [765, 567, 369, 176], "900 K": [803, 605, 407, 210]}, "seebeck_coefficient_with_scattering_by_density_of_states_microvolt_per_K": {"300 K": [619, 421, 227, 55], "600 K": [711, 513, 315, 125], "900 K": [762, 564, 366, 172]}, "seebeck_coefficient_by_axis_microvolt_per_K": {"best conducting": {"300 K": [677, 479, 284, 112], "600 K": [760, 561, 364, 171], "900 K": [795, 597, 398, 200]}, "second": {"300 K": [690, 492, 297, 120], "600 K": [770, 572, 374, 179], "900 K": [809, 610, 412, 215]}, "third": {"300 K": [686, 488, 294, 127], "600 K": [776, 578, 380, 188], "900 K": [823, 625, 427, 232]}}, "conductivity_over_relaxation_time_1e18_per_ohm_m_s": {"300 K": [0.008, 0.08, 0.77, 6.0], "600 K": [0.0047, 0.047, 0.46, 4.0], "900 K": [0.0032, 0.032, 0.31, 2.8]}, "conductivity_over_relaxation_time_by_axis_1e18_per_ohm_m_s": {"best conducting": {"300 K": [0.014, 0.14, 1.3, 10], "600 K": [0.0078, 0.078, 0.76, 6.5], "900 K": [0.0051, 0.051, 0.51, 4.5]}, "second": {"300 K": [0.007, 0.069, 0.68, 5.4], "600 K": [0.0043, 0.043, 0.42, 3.7], "900 K": [0.003, 0.03, 0.29, 2.7]}, "third": {"300 K": [0.0031, 0.031, 0.3, 2.4], "600 K": [0.0019, 0.019, 0.19, 1.7], "900 K": [0.0014, 0.014, 0.14, 1.3]}}, "fermi_level_below_the_valence_band_top_eV": {"300 K": [-0.15, -0.09, -0.03, 0.05], "600 K": [-0.36, -0.24, -0.12, 0.01], "900 K": [-0.6, -0.42, -0.24, -0.05]}, "conductivity_mass_in_electron_masses": {"300 K": [3.5, 3.5, 3.7, 4.7], "600 K": [6.0, 6.0, 6.1, 7.1], "900 K": [8.9, 8.9, 9.0, 10]}, "seebeck_mass_in_electron_masses": {"300 K": [4.3, 4.3, 4.3, 4.3], "600 K": [4.1, 4.1, 4.1, 3.9], "900 K": [3.7, 3.7, 3.7, 3.5]}, "highest_power_factor_over_relaxation_time_1e10_W_per_m_K2_s": {"300 K": 9.0, "600 K": 12, "900 K": 12}, "doping_at_that_power_factor_per_cm3": {"300 K": 5e+20, "600 K": 9e+20, "900 K": 1e+21}, "seebeck_coefficient_at_that_power_factor_microvolt_per_K": {"300 K": 168, "600 K": 189, "900 K": 210}, "gap_of_these_bands_eV": 2.13}, "structure": {"cell": {"a": 6.497, "b": 6.488, "c": 7.643, "alpha": 73.1, "beta": 89.69, "gamma": 81.3}, "sites": [["Y", "2i", 0.2651, 0.4768, 0.3869], ["Y", "2i", 0.271, 0.4629, 0.8827], ["Y", "2i", 0.462, 0.9944, 0.2516], ["Bi", "1a", 0, 0, 0], ["Bi", "1b", 0, 0, 0.5], ["O", "2i", 0.0672, 0.6517, 0.6206], ["O", "2i", 0.0741, 0.6708, 0.0366], ["O", "2i", 0.1209, 0.9013, 0.2754], ["O", "2i", 0.2964, 0.0712, 0.5145], ["O", "2i", 0.2996, 0.0759, 0.9517], ["O", "2i", 0.4436, 0.3515, 0.1671], ["O", "2i", 0.4545, 0.3624, 0.6555]], "relaxed_in": "r²SCAN", "starting_structure": "a guess, made by putting other elements into another crystal's structure, and relaxing or resizing it with learned potentials"}, "ground_state": {"method": "r²SCAN", "program": "dft", "energy_above_hull_meV_per_atom": 0, "magnetic_order": "none"}, "notes_on_the_results": {"notes": ["The bands have a gap of 2.13 eV, against a gap of 2.09 eV without spin–orbit coupling.", "Within 0.3 eV of their top, the valence bands have maxima at a point near k = (−0.48, 0.1, 0.35) (2 valleys), at the zone-boundary point k = (0.5, 0, −0.5) (one valley, 0.07 eV lower), at the zone-boundary point k = (0.5, 0, 0) (one valley, 0.29 eV lower) and at the zone-boundary point k = (0.5, 0.5, 0.5) (one valley, 0.29 eV lower). Here k is in the reciprocal axes of the conventional cell. Valleys with a barrier of under 15 meV between them count as one.", "The highest power factor is sought among the dopings of 10¹⁷ to 10²¹ per cm³ that give the coefficient the carriers' own sign, and leave the Fermi level within 0.5 eV of the gap. At 900 K it is still rising at one of those limits.", "The remaining notes are on the crystal's structure and ground state.", "Learned potentials relaxed some other structures of this formula and put them higher, and DFT didn't calculate them, so one may still be lower."], "on_the_method": {"known_error": "In our only tests with gaps over 1 eV in r²SCAN, on three oxides and TiCoSb, whose gaps reach 2.2 eV, it fell short of all 14 measured coefficients, typically by a third."}}, "run_times": {"this_property": ["r²SCAN+SOC single point with band energies, 2 runs (22 atoms, 36 k-points): 34 s (bands at 74 k-points) and 91 s (bands at 143 k-points) on 16 vCPUs (AMD EPYC).", "BoltzTraP2, band interpolation and Boltzmann transport (22 atoms, 16 bands, 177 irreducible k-points): 4 s on 4 vCPUs (AMD EPYC).", "BoltzTraP2, band interpolation and search for valleys (22 atoms, 16 bands, 177 irreducible k-points): 2 s on 4 vCPUs (AMD EPYC).", "Together these used 34 vCPU-minutes."]}}